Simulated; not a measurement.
{"formula": "Hg3PuSe2Cl6", "space_group": "C2/m", "property": "relaxed structure and formation energy", "method": {"name": "r²SCAN+rVV10", "program": "dft", "known_error": "On compounds of Pa to Cm in our tests, with or without rVV10, it missed over 50 measured formation enthalpies by 0.07 to 0.08 eV per atom and 147 volumes by 2.2% on average."}, "notes": ["A learned potential took the relaxation's first steps, and DFT finished it. No distortion of lower symmetry was looked for, except any that an order of spins or orbitals brings, so the crystal may be unstable against one.", "The values with spin–orbit coupling rest on a further run, with no atom moved and the spins started along c. All the others leave it out. With Pa to Cm we haven't tested the coupling's effect on the formation energy against measurement, and it can differ much between functionals and between programs.", "The hull is built from a list of measured and predicted phases of these elements, in the same method. Most of those were relaxed by a learned potential and then loosely by DFT, which in a few left the potential's cell as it was.", "In our tests the cohesive energies of Th to Cm missed by up to 1 eV per atom.", "The density takes Pu's mass number as 244.", "A label such as Hg1 counts that element's sites, in the structure's order.", "Our list of phases has no other structure of this formula, so none was compared.", "A partly filled 5f shell has several states in r²SCAN, and a calculation can end in one that is up to 0.1 eV per atom above the lowest, with another gap and another ranking of the magnetic orders.", "The moments on plutonium are the spins alone, without the orbital moment, which opposes the spin and is usually as large or larger. The real moments on plutonium, and their order, may be quite different, or they may vanish.", "Plutonium has no stable isotope, so this crystal is radioactive.", "Its gap is called direct or indirect in the zone of the magnetic cell, which is twice as large as the crystal's primitive cell and folds its bands. r²SCAN puts the filled 5f levels of plutonium too high and the empty ones too low, so the real gap may be much wider than r²SCAN's, as it was by 1.5 to 2 eV in our tests of three dioxides.", "r²SCAN+rVV10 can choose the wrong magnetic order, or give one to a crystal that really has none."], "caution": "Some of these results are doubtful; see the notes after them.", "structure": {"cell": {"a": 15.404, "b": 7.568, "c": 6.432, "beta": 115.35}, "sites": [["Hg", "2a", 0, 0, 0], ["Hg", "4e", 0.25, 0.25, 0], ["Pu", "2d", 0, 0.5, 0.5], ["Se", "4i", 0.1814, 0, 0.1473], ["Cl", "4i", 0.4052, 0, 0.05], ["Cl", "8j", 0.1084, 0.2474, 0.476]], "relaxed_in": "r²SCAN+rVV10", "before_relaxation": {"source": "a calculated one from the Alexandria database", "space_group": "C2/m", "cell": {"a": 15.38, "b": 7.665, "c": 6.88, "beta": 113.54}, "sites": [["Hg", "2a", 0, 0, 0], ["Hg", "4e", 0.25, 0.25, 0], ["Pu", "2d", 0, 0.5, 0.5], ["Se", "4i", 0.182, 0, 0.1495], ["Cl", "4i", 0.4117, 0, 0.0827], ["Cl", "8j", 0.1127, 0.2565, 0.4814]]}}, "values": {"formation_energy_eV_per_atom": -1.192, "energy_above_hull_meV_per_atom": 61, "cohesive_energy_eV_per_atom": 2.79, "band_gap_eV": 1.03, "gap_is_direct": true, "least_direct_gap_eV": 1.03, "density_g_per_cm3": 5.96, "volume_Å3_per_atom": 28.24, "magnetic_order": "antiferromagnetic", "kind_of_order_is_decided_in_this_method": true, "net_moment_μB_per_formula_unit": 0.0, "formation_energy_with_spin_orbit_eV_per_atom": -1.199, "band_gap_with_spin_orbit_eV": 1.05, "dimensions_of_bonding": 3, "is_polar": false, "nearest_neighbours_Å": {"Hg–Se": 2.54, "Pu–Cl": 2.59}, "neighbours": {"Hg1": "2 Se at 2.54 Å (180° apart)", "Hg2": "2 Se at 2.54 Å (180° apart) and 4 Cl (2 at 2.96 and 2 at 3.13 Å)", "Pu": "6 Cl (4 at 2.59 and 2 at 2.63 Å) [PuCl₆ octahedron, angles 85 to 95°]", "Se": "3 Hg at 2.54 Å", "Cl1": "1 Pu at 2.63 Å and 2 Hg at 2.96 Å", "Cl2": "1 Pu at 2.59 Å and 1 Hg at 3.13 Å"}, "shortest_distances_of_other_pairs_Å": {"Hg–Hg": 3.78}, "lowest_mixture_of_other_formulas": [{"formula": "Hg3Se2Cl2", "space_group": "I2_13", "share_of_atoms": 0.438, "formation_energy_eV_per_atom": -0.589, "structure_is_from": "the Materials Project"}, {"formula": "PuCl3", "space_group": "P6_3/m", "share_of_atoms": 0.333, "formation_energy_eV_per_atom": -2.514, "structure_is_from": "the Materials Project"}, {"formula": "HgCl2", "space_group": "Pnma", "share_of_atoms": 0.188, "formation_energy_eV_per_atom": -0.845, "structure_is_from": "the Materials Project"}, {"formula": "Se", "share_of_atoms": 0.042}], "energy_above_that_mixture_meV_per_atom": 61}, "notes_on_the_results": {"notes": ["Through its 2 Se, Hg1 shares corners with 4 Hg (Hg–Se–Hg 115°). Through its 2 Se and 4 Cl, Hg2 shares edges with 2 Hg and 2 Pu, and corners with 2 Hg (Hg–Se–Hg 115°). Through its 6 Cl, Pu shares edges with 4 Hg.", "The formation energy is relative to solid Hg, distorted δ-Pu (not its usual form, antiferromagnetic in r²SCAN+rVV10, unlike the real metal), trigonal Se and Cl₂ molecules.", "In its magnetic order, a distortion strains the crystal by up to 1.4% and shifts atoms by up to 0.08 Å, which is averaged out in the structure that is given."]}, "run_times": {"relaxation_and_ground_state": ["The learned potential PET-OMat, first guess at the structure, which DFT may not use (12 atoms): 7 s on 4 vCPUs (Intel Xeon).", "r²SCAN+rVV10 single point, 6 runs (12 atoms, spin-polarised): from 74 s (24 k-points, light settings) to 3.8 min (30 k-points) on 4 vCPUs (Intel Xeon), summing to 12 min.", "r²SCAN+rVV10 single point, 11 runs (spin-polarised, light settings): from 44 s (12 atoms, 48 k-points) to 5.8 min (24 atoms, 24 k-points) on 16 vCPUs, summing to 20 min.", "r²SCAN+rVV10 relaxation, 6 runs (spin-polarised): from 4.8 min (12 atoms, 30 k-points, 8 steps) to 23 min (24 atoms, 18 k-points, 20 steps) on 16 vCPUs (Intel Xeon), summing to 55 min.", "r²SCAN+rVV10 single point with band energies, 3 runs (24 atoms, spin-polarised): from 64 s (12 k-points, bands at 13 k-points) to 6.9 min (64 k-points, bands at 53 k-points) on 16 vCPUs, summing to 12 min.", "r²SCAN+rVV10+SOC single point with band energies (24 atoms, 12 k-points, bands at 13 k-points): 41 min on 16 vCPUs (Intel Xeon).", "Together these used 35 vCPU-hours."]}}